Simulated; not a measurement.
{"property": "binding of a point defect to a dislocation", "host": "ZnSe", "host_structure": "zinc-blende", "dislocation": "30° Shockley partial", "burgers_vector": "1/6⟨112⟩, 2.31 Å long", "line": "⟨110⟩", "glide_plane": "{111}", "core": "Zn core", "form": "glide set, unreconstructed", "defect": "Hg in place of Zn", "series": ["Substitutes for Zn, and its vacancy, at the 30° Shockley partial (Zn core) in ZnSe, by defect", "Hg in place of Zn at the dislocations of ZnSe, by dislocation"], "definition": "The defect's energy in the perfect crystal less that at its best place found at the core, each over the same cell without it, so that a positive value means attraction. The defect is defined by the atoms added and removed, and may take any shape. The main value has the Fermi level at the middle of each method's own gap, and on each side the charge that HSE06 makes stable there, among those found. The cores' own bands keep their filling.", "cell": "A periodic cell of 576 atoms, 16.0 Å long along the line, has two straight dislocations of opposite sign, joined by a ribbon of intrinsic stacking fault. Each lies 19 Å from the nearest other, and the cell was strained to cancel its mean stress, except along the line. The two cores are chemically unlike, and can carry opposite charges, which shifts each one's electrostatic potential. One dislocation takes the defect.", "method": "Plane-wave PAW DFT in our DFT code, at 0 K, with no vibrations or spin–orbit coupling. Every run has a cutoff of 330 eV (the middle of its fade, and below the program's default for many elements), with our DFT code's larger frozen core for Se, and Gaussian smearing of 0.01 eV. r²SCAN relaxed the structures, at its own lattice. The values in HSE06 and a dielectric-dependent r²SCAN hybrid (15.6% exact exchange, which is 1/ε∞ in r²SCAN) are single points on those. Each supercell's energy follows our DFT code's search for lower electronic states, magnetic ones included. The reference is a perfect supercell of 576 atoms with the same length along the line. Forces are under 0.02 eV/Å, at the k-point (¼, ¼, ¼). Charged cells have Kumagai and Oba's correction, with r²SCAN's static permittivity (a mean of 9.5), and the two cells are aligned by the potential at the atoms farthest from the cores. A charge counts only where our own test finds its carriers bound to the defect, and not spread through the cell or along a core. A carrier that only a hybrid's own relaxation would trap is missed.", "search": "At the core the learned potential PET-MAD made 56 relaxations, from unlike sites and from random leaps. At each charge of the main search another learned potential relaxed 36 starts. DFT relaxed 15 structures: the lowest of those and some sites picked for their strain or bonding, and at other charges its own lowest and some with a bond opened. The perfect crystal was searched likewise, with 4 in DFT.", "known_errors": "This kind of calculation missed its small check against measurements. In Si, r²SCAN binds neutral O 44% and neutral B 90% more strongly than measured, and neutral Au 53% more weakly, though measurements average over sites. A weaker check of sites, mostly against images of nitride alloys, passed with 9 of 10: in eight cases in GaN, AlN and diamond (four from one experiment) r²SCAN puts the solute on the observed side of the core, as its size alone would, and in GaN it picks the dislocation that gathers more Al, but not the one that gathers more Mg. Binding energies in other hosts, and the charge levels, are unchecked. In 15 repeats, a cell with 1.8 times the atoms changed r²SCAN's binding by 0.025 eV (3%) on average, and by up to 0.08 eV (20%) for a charged dopant in GaAs. In 5, a longer line changed it by 0.016 eV (1%) on average. In 29 random cases, two searches from different seeds, one twice as wide and neither with exchanges of atoms, gave main values within 0.05 eV in 25. For a vacancy and an interstitial in SiC they differed by 0.6 and 0.7 eV (19 and 66%). In 6 cases the energy at some charge differed by over 0.1 eV, so the other charges and the levels are less sure. On 67 bindings in 14 semiconductors, r²SCAN in VASP differed by 0.024 eV (2%) on average, and at most by 0.18 eV (43%), for Cu in InP. That leaves out five in which VASP ended in another spin state, and those in which it gave no value. In 58 tests of r²SCAN, PBEsol and RPBE on small cells, these settings gave forces within 0.5% of those at 600 eV with the default cores.", "charge": {"at_the_core": 0, "in_the_perfect_crystal": 0}, "binding_energy_eV": {"r²SCAN": 0.27, "HSE06": 0.25, "dielectric-dependent r²SCAN hybrid": 0.26}, "by_charge": {"+2": {"r²SCAN at the core": "leaves holes in a band", "r²SCAN in the perfect crystal": "leaves holes in a band"}, "0": {"r²SCAN at the core": "3 Se at 2.54–2.58 Å, 0.0 μB", "r²SCAN in the perfect crystal": "4 Se at 2.63 Å, 0.0 μB", "binding_eV": {"r²SCAN": 0.27, "HSE06": 0.25}}, "−1": {"r²SCAN at the core": "3 Se + 1 Zn at 2.64–2.74 Å, 1.0 μB", "r²SCAN in the perfect crystal": "not calculated"}, "−2": {"r²SCAN at the core": "1 Zn + 3 Se at 2.46–2.85 Å, 0.0 μB", "r²SCAN in the perfect crystal": "leaves electrons in a band"}}, "charge_levels": {"about": "Transitions between the charges that count, in eV above the perfect crystal's valence edge, so with no shallow, hydrogen-like ones. HSE06 has only the charges that r²SCAN makes stable, or nearly so, in or near its gap, at the core or in the crystal. The core's are given only within the window in which the clean core stays neutral, as judged by the clean array's bands and by opening or forming a bond to trap two carriers, with like trials of one.", "r²SCAN": {"crystal's_gap": 1.88, "in_the_perfect_crystal": "none found", "window": [0.57, 1.56], "at_the_core": {"0/−2": 1.29}, "binding_eV_with_the_Fermi_level_at_the_window's_ends": [0.27]}, "HSE06": {"crystal's_gap": 2.42, "in_the_perfect_crystal": "none found", "window": [0.62, 2.0], "at_the_core": {"0/−2": 1.74}, "binding_eV_with_the_Fermi_level_at_the_window's_ends": [0.25]}}, "by_place": {"about": "r²SCAN's binding at each unlike place that it relaxed, with the charge 0 there and in the perfect crystal.", "columns": ["x from the core's middle (Å)", "y", "the clean site's volume (% over the crystal's)", "nearest atoms", "binding (eV)"], "rows": [[0.0, 0.1, 14.5, "3 Se at 2.54–2.58 Å", 0.27], [1.8, -3.5, 4.1, "4 Se at 2.62–2.75 Å", 0.14], [-9.8, -9.9, 0.0, "4 Se at 2.63–2.64 Å", 0.0, "between the dislocations"], [-1.2, 3.4, -2.3, "4 Se at 2.57–2.68 Å", -0.07]]}, "structures_in_r²SCAN": {"about": "Of the main states. Atoms are given in Å from the guest, with z along the line, and at the core y normal to {111}. The crystal's nearest neighbours are 2.45 Å apart. A Löwdin charge depends on its basis, and suits only a comparison of the two places.", "clean_core": {"period_ang": 4.01, "in_8.01_ang_of_line": {"rings_of_3_4_5_or_7_atoms": {}, "atoms_without_their_four_usual_neighbours": {"Zn bonded to 3 Se": 2}}, "shortest_and_longest_bonds_ang": {"Zn–Se": [2.36, 2.52]}, "least_and_greatest_bond_angle_deg": [94, 125]}, "at_the_core": {"ang_from_the_core's_middle": 0.1, "side": "level with its middle", "clean_site's_Voronoi_volume_percent_over_the_crystal's": 14.5, "clean_site's_neighbours": {"Se": 3}, "nearest_atoms": "3 Se at 2.54–2.58 Å", "ang_off_its_site": 0.08, "host_atoms_that_moved_over_0.3_bonds": 0, "Lowdin_charge_e": 1.02, "moment_added_to_the_cell_muB": 0.0, "atoms": ["Hg 0.00 0.00 0.00", "Se -2.23 -1.08 0.54", "Se 2.23 -1.09 -0.56", "Se 0.01 2.58 0.05", "Zn 3.30 -0.13 1.50", "Zn -3.31 -0.13 -1.52", "Zn -1.20 3.27 -1.95", "Zn 0.00 0.08 3.99", "Zn -0.01 0.09 -4.00", "Zn 2.35 3.23 -0.20", "Zn -1.82 -3.54 0.80", "Zn -1.20 3.27 2.09", "Zn 1.84 -3.56 -0.83", "Se 2.02 -1.01 3.45", "Se -2.04 -1.00 -3.47", "Zn -3.30 -0.13 2.55", "Zn 3.29 -0.12 -2.57", "Se -0.53 -4.21 -1.16"]}, "in_the_perfect_crystal": {"nearest_atoms": "4 Se at 2.63 Å", "ang_off_its_site": 0.0, "host_atoms_that_moved_over_0.3_bonds": 0, "Lowdin_charge_e": 1.1, "moment_added_to_the_cell_muB": 0.0, "relaxation_volume_from_the_cell's_pressure_ang3": 11.8, "atoms": ["Hg 0.00 0.00 0.00", "Se 1.24 -0.88 -2.15", "Se 1.24 -0.88 2.15", "Se 0.00 2.63 0.00", "Se -2.48 -0.88 0.00", "Zn 0.00 0.00 -4.05", "Zn 0.00 0.00 4.05", "Zn 2.34 3.31 0.00", "Zn 3.52 0.00 -2.03", "Zn 3.52 0.00 2.03", "Zn -2.34 -3.32 0.00", "Zn -1.17 3.31 -2.03", "Zn 1.17 -3.32 -2.03", "Zn -1.17 3.31 2.03", "Zn -3.52 0.00 -2.03", "Zn 1.17 -3.32 2.03", "Zn -3.52 0.00 2.03"]}}, "run_times": ["r²SCAN relaxation of the host alone in the dipole's cell, with a search for lower electronic states, in our DFT code (576 atoms): 45 s on one H100.", "a search of a defect's sites and shapes, with the learned potential PET-MAD, 2 runs (576 atoms): 192 to 275 s each on 16 vCPUs (AMD EPYC 9755).", "r²SCAN relaxation of the defect in the dipole's cell, with a search for lower electronic states, in our DFT code, 15 runs (576 atoms): 44 to 270 s each on one H100.", "relaxations with a learned potential, and not DFT, 7 runs (576 atoms): 5 to 9 s each on one shared H100.", "r²SCAN relaxation of the host after the guest has left, in the dipole's cell, with a search for lower electronic states, in our DFT code, 3 runs (576 atoms): 59 to 60 s each on one H100.", "HSE06 single point of the defect in the dipole's cell, with a search for lower electronic states, in our DFT code, 4 runs (576 atoms): 101 to 104 s each on one H100.", "HSE06 single point of the host alone in the dipole's cell, with a search for lower electronic states, in our DFT code (576 atoms): 102 s on one H100.", "r²SCAN relaxation of carriers that the clean core traps, in the dipole's cell, with a search for lower electronic states, in our DFT code, 6 runs (576 atoms): 46 to 294 s each on one H100.", "HSE06 single point of carriers that the clean core traps, in the dipole's cell, with a search for lower electronic states, in our DFT code (576 atoms): 100 s on one H100.", "dielectric-dependent r²SCAN hybrid single point of the defect in the dipole's cell, with a search for lower electronic states, in our DFT code (576 atoms): 141 s on one H100.", "dielectric-dependent r²SCAN hybrid single point of the host alone in the dipole's cell, with a search for lower electronic states, in our DFT code (576 atoms): 134 s on one H100.", "r²SCAN relaxation of the host alone in the perfect supercell, with a search for lower electronic states, in our DFT code (576 atoms): 46 s on one H100.", "r²SCAN relaxation of the defect in the perfect supercell, with a search for lower electronic states, in our DFT code, 4 runs (576 atoms): 45 to 56 s each on one H100.", "HSE06 single point of the defect in the perfect supercell, with a search for lower electronic states, in our DFT code (576 atoms): 103 s on one H100.", "HSE06 single point of the host alone in the perfect supercell, with a search for lower electronic states, in our DFT code (576 atoms): 96 s on one H100.", "dielectric-dependent r²SCAN hybrid single point of the defect in the perfect supercell, with a search for lower electronic states, in our DFT code (576 atoms): 138 s on one H100.", "dielectric-dependent r²SCAN hybrid single point of the host alone in the perfect supercell, with a search for lower electronic states, in our DFT code (576 atoms): 143 s on one H100."]}